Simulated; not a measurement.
{"material": "amorphous Pr₀.₇Ba₀.₃O₀.₈₂N₀.₃₅ on GaN", "family": "amorphous insulators on GaN and silicon carbide", "design": {"channel": "GaN", "host": "Pr", "guest": "Ba", "share": 0.3, "nitrogen": 0.3}, "what": "one cell of amorphous Pr₀.₇Ba₀.₃O₀.₈₂N₀.₃₅", "formula": "Ba12Pr28N14O33", "method": "Quenched from the melt with the learned potential PET-MAD, which also gave the vibrations, and relaxed with its cell in r²SCAN (our DFT code). The gap with vibrations is from one snapshot, so its difference from the gap at rest is noisy. A gap is at Γ. It passes over one filled level for every 20 anions, and up to as many empty ones that are spread over fewer than ten atoms. The optical permittivity is from r²SCAN in VASP.", "check_against_measurements": {"summary": "Barriers for holes were compared with 18 photoemission values from three groups, mostly of simple oxides on GaN. A change of insulator within one group's values was 0.63 eV off, against 1.03 eV for predicting no change, but among the metal oxides alone it was hardly better than predicting no change. Barriers for electrons failed the same check (1.6 eV off, no better than no change), and oxynitrides, the interface's own dipole and the other properties are unchecked.", "properties": {"barrier for holes": {"bar": "missed, with an error in a change of 0.63 eV, where 0.5 was allowed and predicting no change gives 1.03", "least_change_taken_as_resolved": "0.65 eV"}}, "failed": {"barrier for electrons": "an error in a change of 1.63 eV, against a bar of 0.50 and 1.60 for predicting no change"}}, "known_limit": "Against 12 measured cases on GaN and SiC, ten of this method's conduction edges were within about 0.8 eV, as often high as low. MgO's was about 3 eV too low, and that of an oxide of Al and Ti 1.5 eV too high. So a change in the barrier for electrons between insulators was no better than predicting none. Where our DFT code holds a lanthanide's 4f shell in the core, it uses pslibrary's PAW files with an added f projector. That projector was set by agreement with VASP, so a repeat in VASP isn't wholly independent.", "caveats": ["The learned potential treated Pr as La. DFT has Pr with its 4f shell in the core, so the edges leave out any 4f levels.", "By our own rule, a cell is partly crystallised if its cations' strongest Bragg peak is over half a perfect crystal's. Glassy ones have 0.15 to 0.4 of it, and some lie between.", "The hybrid's gaps of these glasses can miss those of real films by about 2 eV either way. Silica's is 9.9 eV against a measured 8.9 (Afanas'ev and Stesmans, 2000), and MgO's barriers on GaN are 2.3 eV for holes and 0.1 for electrons, against a measured 1.2 and 2.8 (Supardan and colleagues, 2019)."], "quench_ps": 13.8, "partly_crystallised": false, "density_g_cm3": 5.56, "optical_permittivity_zz": 4.675, "gap_ev": {"r2scan": 1.321, "hse06": 1.885, "dielectric_dependent_pbe0": 2.364, "dielectric_dependent_pbe0_with_vibrations": 2.257}, "cations": {"Ba": {"anions_around": 4.5, "median_bond_angstrom": 2.674}, "Pr": {"anions_around": 5.214, "median_bond_angstrom": 2.419}}, "largest_force_left_ev_angstrom": 0.049, "structure_from_learned_potential": {"lattice_angstrom": [[12.454, 0.0, 0.0], [0.0, 12.454, 0.0], [0.0, 0.0, 12.454]], "sites_fractional": [["Ba", 0.251, 0.7254, 0.4941], ["N", 0.6949, 0.6428, 0.4717], ["Pr", 0.3085, 0.8727, 0.2077], ["Ba", 0.0368, 0.4453, 0.2691], ["O", 0.3613, 0.5274, 0.9605], ["Ba", 0.2171, 0.3737, 0.9656], ["Pr", 0.601, 0.2622, 0.5104], ["O", 0.1711, 0.7805, 0.3164], ["O", 0.5177, 0.8895, 0.7878], ["Ba", 0.0705, 0.107, 0.74], ["Pr", 0.3414, 0.2167, 0.6848], ["O", 0.7479, 0.8505, 0.3121], ["Pr", 0.0392, 0.7466, 0.195], ["Pr", 0.2359, 0.6781, 0.9947], ["N", 0.2048, 0.0306, 0.2273], ["O", 0.3059, 0.9174, 0.5625], ["O", 0.8967, 0.6529, 0.2886], ["N", 0.6655, 0.41, 0.6435], ["Pr", 0.8351, 0.7477, 0.4319], ["Pr", 0.6053, 0.7602, 0.6525], ["N", 0.8735, 0.6925, 0.9974], ["Ba", 0.7475, 0.4785, 0.3138], ["Pr", 0.8062, 0.5402, 0.6118], ["Pr", 0.6146, 0.0426, 0.1996], ["O", 0.1561, 0.8279, 0.0755], ["Pr", 0.8011, 0.3141, 0.7486], ["Pr", 0.9729, 0.5279, 0.9846], ["O", 0.3949, 0.7185, 0.1012], ["Pr", 0.5071, 0.829, 0.9741], ["O", 0.2602, 0.1926, 0.0404], ["Pr", 0.3346, 0.9089, 0.7456], ["Pr", 0.4997, 0.5652, 0.0872], ["N", 0.6709, 0.4091, 0.9034], ["O", 0.4747, 0.9191, 0.294], ["Pr", 0.5725, 0.7564, 0.3518], ["Pr", 0.7428, 0.7381, 0.1288], ["O", 0.2838, 0.7521, 0.8221], ["Pr", 0.3136, 0.5695, 0.7602], ["O", 0.2735, 0.0731, 0.8059], ["O", 0.1813, 0.1969, 0.5835], ["O", 0.0081, 0.3645, 0.0798], ["N", 0.9565, 0.4349, 0.5576], ["N", 0.7715, 0.7135, 0.7129], ["O", 0.1037, 0.5974, 0.1164], ["N", 0.6105, 0.6748, 0.9993], ["Pr", 0.4733, 0.9889, 0.4743], ["Ba", 0.2254, 0.38, 0.4982], ["O", 0.6198, 0.6247, 0.2247], ["Pr", 0.5209, 0.5201, 0.518], ["O", 0.2895, 0.3752, 0.7751], ["N", 0.0029, 0.0698, 0.9682], ["O", 0.1518, 0.2981, 0.3317], ["Pr", 0.9328, 0.2347, 0.9656], ["Pr", 0.9333, 0.2595, 0.4936], ["O", 0.4434, 0.6837, 0.4586], ["O", 0.7651, 0.1617, 0.8678], ["Ba", 0.9615, 0.7281, 0.7977], ["O", 0.3635, 0.946, 0.0203], ["O", 0.4311, 0.3578, 0.5808], ["Ba", 0.3123, 0.2073, 0.2332], ["N", 0.8977, 0.5167, 0.7957], ["O", 0.5842, 0.4014, 0.3919], ["O", 0.8842, 0.314, 0.3284], ["Pr", 0.7271, 0.597, 0.8705], ["O", 0.4969, 0.5898, 0.704], ["O", 0.6156, 0.1038, 0.3865], ["O", 0.1261, 0.5629, 0.8749], ["O", 0.2076, 0.5591, 0.613], ["Ba", 0.9589, 0.1564, 0.2244], ["Pr", 0.0601, 0.4445, 0.7177], ["O", 0.9486, 0.073, 0.4131], ["O", 0.774, 0.1287, 0.1083], ["Pr", 0.6558, 0.2454, 0.9999], ["Pr", 0.1668, 0.0182, 0.0372], ["Ba", 0.8182, 0.9781, 0.9645], ["Pr", 0.7653, 0.0248, 0.4612], ["Ba", 0.1496, 0.0347, 0.4335], ["N", 0.6268, 0.9019, 0.5292], ["O", 0.5136, 0.2168, 0.8363], ["N", 0.518, 0.1681, 0.1047], ["N", 0.7732, 0.177, 0.5796], ["Ba", 0.6303, 0.0655, 0.7322], ["O", 0.4841, 0.1249, 0.5994], ["N", 0.9929, 0.2809, 0.7956], ["Pr", 0.4061, 0.1198, 0.961], ["Pr", 0.5297, 0.4038, 0.7796], ["O", 0.6505, 0.9014, 0.0709]]}, "structure_after_r2scan": {"lattice_angstrom": [[12.068, -0.343, 0.163], [-0.343, 12.464, -0.558], [0.163, -0.558, 12.579]], "sites_fractional": [["Ba", 0.2608, 0.7173, 0.4762], ["N", 0.6862, 0.6268, 0.4889], ["Pr", 0.2934, 0.8634, 0.2258], ["Ba", 0.0599, 0.4592, 0.261], ["O", 0.3557, 0.5551, 0.9338], ["Ba", 0.2175, 0.3829, 0.965], ["Pr", 0.6084, 0.2443, 0.5134], ["O", 0.1457, 0.801, 0.3334], ["O", 0.523, 0.8936, 0.8004], ["Ba", 0.0604, 0.0948, 0.7355], ["Pr", 0.3315, 0.2181, 0.6704], ["O", 0.7676, 0.8216, 0.3324], ["Pr", 0.0177, 0.7378, 0.1966], ["Pr", 0.232, 0.6998, 0.9881], ["N", 0.2269, 0.038, 0.2412], ["O", 0.3068, 0.9014, 0.5782], ["O", 0.9216, 0.6154, 0.3134], ["N", 0.6631, 0.3989, 0.6537], ["Pr", 0.8425, 0.7206, 0.4468], ["Pr", 0.6203, 0.7548, 0.6647], ["N", 0.8804, 0.6975, 0.0322], ["Ba", 0.7579, 0.4333, 0.271], ["Pr", 0.8078, 0.5226, 0.6204], ["Pr", 0.6599, 0.1114, 0.1859], ["O", 0.1454, 0.835, 0.0935], ["Pr", 0.8108, 0.3036, 0.7388], ["Pr", 0.9714, 0.5263, 0.9851], ["O", 0.3934, 0.7654, 0.0817], ["Pr", 0.519, 0.8838, 0.9917], ["O", 0.2513, 0.205, 0.055], ["Pr", 0.3327, 0.9092, 0.7626], ["Pr", 0.5072, 0.5999, 0.0493], ["N", 0.6173, 0.4708, 0.937], ["O", 0.418, 0.8331, 0.355], ["Pr", 0.5647, 0.7197, 0.3697], ["Pr", 0.7316, 0.7663, 0.1427], ["O", 0.2366, 0.7554, 0.8091], ["Pr", 0.3071, 0.5813, 0.7503], ["O", 0.265, 0.0841, 0.7865], ["O", 0.1566, 0.1993, 0.5798], ["O", 0.0121, 0.3729, 0.0748], ["N", 0.9479, 0.4009, 0.5916], ["N", 0.8008, 0.7218, 0.7167], ["O", 0.1139, 0.6044, 0.1128], ["N", 0.622, 0.7314, 0.9863], ["Pr", 0.4684, 0.9702, 0.484], ["Ba", 0.2234, 0.3893, 0.4972], ["O", 0.6146, 0.6335, 0.2071], ["Pr", 0.5294, 0.4918, 0.5092], ["O", 0.2829, 0.3894, 0.7547], ["N", 0.9858, 0.0546, 0.0037], ["O", 0.1752, 0.3121, 0.3172], ["Pr", 0.917, 0.2224, 0.9829], ["Pr", 0.942, 0.2408, 0.4863], ["O", 0.4233, 0.6028, 0.4277], ["O", 0.7498, 0.1936, 0.8738], ["Ba", 0.0323, 0.6858, 0.7452], ["O", 0.3337, 0.9547, 0.9579], ["O", 0.4191, 0.333, 0.5471], ["Ba", 0.346, 0.2159, 0.2405], ["N", 0.8909, 0.5027, 0.8068], ["O", 0.6104, 0.3631, 0.3839], ["O", 0.9079, 0.3123, 0.3308], ["Pr", 0.7483, 0.6226, 0.8792], ["O", 0.4913, 0.5939, 0.6874], ["O", 0.6135, 0.0825, 0.3752], ["O", 0.1246, 0.5587, 0.8743], ["O", 0.1756, 0.5763, 0.62], ["Ba", 0.0238, 0.1747, 0.2277], ["Pr", 0.0668, 0.4139, 0.732], ["O", 0.9495, 0.0571, 0.3918], ["O", 0.7583, 0.2554, 0.1159], ["Pr", 0.631, 0.2881, 0.9879], ["Pr", 0.1657, 0.0134, 0.0545], ["Ba", 0.8453, 0.9087, 0.9437], ["Pr", 0.7609, 0.002, 0.4439], ["Ba", 0.1411, 0.006, 0.432], ["N", 0.6204, 0.8882, 0.537], ["O", 0.4887, 0.2479, 0.837], ["N", 0.5202, 0.153, 0.0812], ["N", 0.7796, 0.1636, 0.5783], ["Ba", 0.6271, 0.0691, 0.7332], ["O", 0.4857, 0.1226, 0.6067], ["N", 0.9978, 0.265, 0.8161], ["Pr", 0.384, 0.137, 0.9464], ["Pr", 0.5174, 0.426, 0.7842], ["O", 0.6873, 0.9461, 0.0926]]}, "run_times": ["r²SCAN and HSE06 on the channel's crystal in our DFT code (4 atoms): 11 s on 16 vCPUs (Intel Xeon).", "melt, quench and vibrations of the glass with PET-MAD, 6 runs (87 atoms): 2,075 to 2,627 s each on 4 vCPUs (AMD EPYC).", "r²SCAN relaxation of the glass in our DFT code, 6 runs (87 atoms): 172 to 889 s each on 16 vCPUs (AMD EPYC).", "levels of the glass in our DFT code, once with HSE06 and twice with dielectric-dependent PBE0, 6 runs (87 atoms): 322 to 869 s each on 16 vCPUs (AMD EPYC, Intel Xeon).", "melt and quench of the insulator on the channel with PET-MAD, 10 runs (278 atoms): 1,157 to 2,460 s each on 16 vCPUs (AMD EPYC).", "r²SCAN relaxation of the stack in our DFT code, 10 runs (368 atoms): 766 to 3,175 s each on 16 vCPUs (AMD EPYC, Intel Xeon)."]}